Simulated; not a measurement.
{"formula": "Th2IrBr2", "space_group": "R-3m", "property": "optical response and colour of a metal", "method": {"name": "r²SCAN+rVV10", "program": "dft", "known_error": "In our tests on 21 metals, its reflectance near 633 nm missed the measured one by 4 percentage points in the median, but by 19 to 28 in copper, TiN and AuAl₂, and in an earlier test by 38 in VN."}, "notes": ["The spectrum is that of independent particles, without local fields or spin–orbit coupling. The free electrons' damping isn't calculated, but taken as 0.1 eV. The transitions between bands are smeared by 0.1 eV, and their lifetimes, which would smooth peaks and dips, are left out.", "A reflectance is a flat surface's at normal incidence, and the colour is that of its mirror reflection in daylight. They and ε are means over polarisations. The film is free-standing and has that mean ε, and the sunlight is AM1.5G. The sphere is far smaller than the wavelength, and a value for a range is a mean over photon energy. The dip is the lowest clear local minimum from 390 to 750 nm, and its place is only rough.", "Local fields would change ε most for light polarised perpendicular to its layers.", "The lowest plasmon is taken as the first energy at which ε₁ rises through zero with an ε₂ under 2, or under 5 if that zero is sharp. The strongest peak of energy loss can lie far higher."], "structure": {"cell": {"a": 4.127, "c": 30.873}, "sites": [["Th", "6c", 0, 0, 0.384], ["Ir", "3a", 0, 0, 0], ["Br", "6c", 0, 0, 0.2159]], "relaxed_in": "r²SCAN+rVV10", "starting_structure": "a calculated one from the Alexandria database"}, "values": {"unscreened_plasma_energy_of_free_electrons_eV": 2.43, "least_unscreened_plasma_energy_over_polarisations_eV": 0.44, "polarisation_of_plasmon_and_onset": "across c", "lowest_plasmon_eV": 4.29, "interband_onset_eV": null, "width_of_clear_window_above_plasmon_eV": 0.0, "reflectance_percent": {"450 nm": 25, "550 nm": 22, "633 nm": 22, "650 nm": 23}, "permittivity_at_633_nm": {"ε1": 5.9, "ε2": 3.3}, "dip_in_reflectance": {"wavelength_nm": 620, "reflectance_percent": 22}, "interband_ε2": {"0.5 eV": 13, "0.75 eV": 16, "1 eV": 9.7, "1.25 eV": 3.2, "1.5 eV": 4.8, "2 eV": 3.3, "3 eV": 4.8, "5 eV": 6.5}, "colour_CIELAB": {"L*": 55, "a*": 1, "b*": -5, "C*": 5}, "sunlight_absorbed_by_an_opaque_piece_percent": 66, "daylight_through_a_10_nm_film_percent": 63, "width_of_hyperbolic_range_eV": 0.14, "absorption_of_a_small_sphere_in_water_um2_per_um3": {"400 to 700 nm": 8.4, "700 to 1350 nm": 11}, "mean_interband_ε2_from_800_to_2500_nm": 9.5}, "ground_state": {"method": "r²SCAN+rVV10", "program": "dft", "energy_above_hull_meV_per_atom": 0, "magnetic_order": "none"}, "notes_on_the_results": {"notes": ["The free electrons' plasma energy is 2.43 eV (3.0 across c and 0.4 along c). The plasmon is given for light polarised across c, where the crystal conducts best. That polarisation's ε₁ first rises through zero at 0.71 eV, but with an ε₂ of 23 that is too damped to count as a plasmon. The lowest zero that is sharp, or has little loss, is the plasmon at 4.29 eV. By axis, the lowest plasmons are: 4.29 eV (a zero at 0.71 eV is too damped) across c and none under 8 eV (a zero at 0.11 eV is too damped) along c.", "Up to 8 eV, the mean ε₂ of the transitions between bands has local peaks of 18 at 0.8 eV, 12 at 3.9 eV, 10 at 5.3 eV and 9.9 at 7.4 eV. For light polarised across c, the ε₂ of the transitions between bands is already over 1 at 0.3 eV, the lowest energy that is looked at, so no onset is given. It is over 1 at the plasmon, so no clear window, in which it would stay under 1, opens there.", "At 633 nm, by axis, ε is 2.6 + 3.2i across c and 13 + 3.5i along c. Depending on the polarisation, it reflects 17% across c and 33% along c, a contrast of 16 points.", "Between 0.5 and 5 eV, a small sphere of it in water absorbs with its most prominent peak at 4.24 eV, where its cross-section for each volume is 58 μm² per μm³ and ε is −1.3 + 4.8i for the polarisation that absorbs most. The sphere's plasmon needs ε₁ near −3.5 and a small ε₂.", "From 1.03 eV to 1.17 eV the crystal is hyperbolic: ε₁ is negative for one polarisation and positive for another, and in both larger in size than ε₂. The loss matters least at 1.12 eV, where ε is −8.4 + 7.4i across c and 10 + 0.25i along c. Its lower end is set by the negative ε₁, and just beyond it ε is −13 + 13i across c. Its upper end is set by the negative ε₁, and just beyond it ε is −5.5 + 5.6i across c."]}, "run_times": {"this_property": ["r²SCAN+rVV10 single point with independent-particle optics (5 atoms, 432 k-points, 99 bands, k·p interpolation between the k-points): 30 s on 4 vCPUs (AMD EPYC)."]}}